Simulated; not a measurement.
{"formula": "RhSeBr", "space_group": "C2/m", "property": "orbital make-up of the electronic states", "method": {"name": "r²SCAN+rVV10, with Löwdin's projections of the states", "program": "our DFT code", "known_error": "In our tests on 61 crystals, our DFT code and VASP agreed within 0.05 eV on a centre and 1 point on a share nine times in ten, but another choice of orbitals often changes a share by 10 to 60% of itself, and typically moves a centre by 0.1 eV, or by 0.3 for an early metal's d and 0.7 for a metal's p."}, "notes": ["Our DFT code projects the states on free atoms' orbitals, made orthogonal by Löwdin's method, and our own script averages over energy, so counts and shares are approximate.", "A shell's centre is the mean energy of the middle 80% of its filled states, over all its element's atoms, and its marks are the means around their 10% and 90% points. Its count includes its share of the bonds, so a formally empty shell has one too.", "Energies are from the valence-band top, and states are counted down to −12 eV, or −17 for Se 4p and Br 4p. A shell may have gaps between its marks, so its centre is a mean and needn't be a level. Weight in a distant band can pull a mark far out, and the centre too.", "The shares of the highest filled and the lowest empty state are means over any states that are degenerate with them. Those within 0.3 eV can differ, since a flatter band nearby can outweigh that state.", "The rest of the states lies in shells that aren't named, such as most elements' outer s, or in no orbital, as between the atoms. Most metals' empty p shells aren't projected on, so their neighbours' counts and shares take in part of that weight.", "These states are calculated without spin–orbit coupling, which would split Br 4p and Se 4p."], "caution": "The crystal's structure or ground state is in some doubt; see the notes after the results.", "values": {"filled_shells": {"Rh 4d": {"electrons_per_atom": 8.0, "centre_eV": -2.37, "lower_mark_eV": -4.9, "upper_mark_eV": -0.7}, "Se 4p": {"electrons_per_atom": 4.1, "centre_eV": -3.47, "lower_mark_eV": -5.5, "upper_mark_eV": -0.8}, "Br 4p": {"electrons_per_atom": 5.3, "centre_eV": -3.71, "lower_mark_eV": -5.5, "upper_mark_eV": -1.1}}, "shares_within_0.3_eV_of_the_valence_band_top_percent": {"Rh 4d": 53, "Se 4p": 27, "Br 4p": 17, "the rest": 4}, "shares_within_0.3_eV_of_the_conduction_band_bottom_percent": {"Rh 4d": 50, "Se 4p": 34, "Br 4p": 9, "the rest": 7}, "shares_of_the_highest_filled_state_percent": {"Rh 4d": 51, "Se 4p": 34, "Br 4p": 13, "the rest": 3}, "shares_of_the_lowest_empty_state_percent": {"Rh 4d": 51, "Se 4p": 37, "Br 4p": 4, "the rest": 8}}, "structure": {"cell": {"a": 13.191, "b": 3.562, "c": 6.516, "beta": 118.03}, "sites": [["Rh", "4i", 0.2484, 0, 0.2381], ["Se", "4i", 0.3576, 0, 0.0264], ["Br", "4i", 0.1234, 0, 0.4516]], "relaxed_in": "r²SCAN+rVV10", "starting_structure": "a calculated one, made by putting other elements into a structure from the Materials Project or the Crystallography Open Database and relaxing it with the learned potential PET-OMat"}, "ground_state": {"method": "r²SCAN+rVV10", "program": "our DFT code", "energy_above_hull_meV_per_atom": 0, "magnetic_order": "none"}, "notes_on_the_results": {"notes": ["The remaining notes are on the crystal's structure and ground state.", "In our tests on compounds of Rh, Ir, Pd, Pt or Au with oxygen or a halogen, so narrow a gap in r²SCAN+rVV10 was typically 45 to 65% narrower than HSE06's, which may itself be too wide."]}, "run_times": {"this_property": ["Our DFT code, r²SCAN+rVV10 single point with density of states (6 atoms, 405 k-points, 2,560-point k-mesh for the density of states): 22 s on 16 vCPUs (AMD EPYC)."]}}